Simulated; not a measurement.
{"formula": "Cd2SnGeP4", "space_group": "I-4", "property": "point defect", "of": {"defect": "interstitial H"}, "method": {"name": "r²SCAN supercell at one k-point, searched from several starting structures in PBEsol, corrected for its size, and set against HSE06's band edges", "program": "VASP 6.6.1, with our DFT code for the band edges and the permittivity, and pydefect 0.10.1 for the correction", "known_error": "Hydrogen's levels were 0.07 eV from measured ones on average in eight semiconductors; formation energies were 0.5 eV off for Schottky and Frenkel pairs, nearly all in halides, and a like calculation of neutral oxygen vacancies was 0.8 eV off."}, "notes": ["Charges from +1 to −1 were calculated, in a supercell of 48 atoms whose images lie 10.8 Å apart. There, at one mean-value k-point, away from Γ, VASP relaxed ten defect structures with PBEsol, and then, with r²SCAN, the best at each charge that the defect held. A relaxation stops, often at its first step in the second functional, once it is predicted to gain under 4 meV more in the first or 8 meV in the second, and that gain is counted. One that runs out of steps may have up to 50 meV left. The size correction (after Kumagai and Oba) uses a static permittivity of 13.4.", "H₂ is taken as no richer than at 1000 K and 1 bar, and all else is at 0 K."], "caution": "Some of these results are doubtful; see the notes after them.", "structure": {"cell": {"a": 5.845, "c": 11.227}, "sites": [["Cd", "2a", 0, 0, 0], ["Cd", "2c", 0, 0.5, 0.25], ["Sn", "2b", 0, 0, 0.5], ["Ge", "2d", 0, 0.5, 0.75], ["P", "8g", 0.2293, 0.2649, 0.6309]], "relaxed_in": "r²SCAN", "starting_structure": "a calculated one from the Open Quantum Materials Database"}, "values": {"host_band_gap_eV": 1.4, "stable_charges": [1, -1], "further_charges_may_be_stable": true, "transition_levels": [{"charges": "+1/-1", "above_valence_band_eV": 1.31, "below_conduction_band_eV": 0.09}], "formation_energy_with_fermi_level_at_valence_band_top_eV": {"+1": 0.55, "-1": 3.17}, "formation_energy_with_fermi_level_in_mid_gap_eV": 1.25, "growth_for_these_energies": {"favours_the_defect": "most", "chemical_potentials_from_elements_at_0_K_eV": {"H": -0.71}, "in_equilibrium_with": ["H₂ gas at 1000 K and 1 bar"]}}, "ground_state": {"method": "r²SCAN", "program": "our DFT code", "energy_above_hull_meV_per_atom": 4, "magnetic_order": "none"}, "notes_on_the_results": {"notes": ["Aligned by the mean electrostatic potential, HSE06's valence-band top lies 0.25 eV below r²SCAN's, and its conduction-band bottom 0.13 eV above r²SCAN's, whose gap is 1.01 eV with the supercell's settings. These values leave out spin–orbit coupling, which hardly changes the ground state's gap. Unless it is said below, a deep level stays put while those edges move, so its depth changes by that edge's shift.", "The level (+1/−1) takes more than one electron at once, but there the charge 0 lies 0.08 eV higher by a hydrogen-like estimate, so near that a negative U isn't shown.", "At a charge of +1, it has 1 P at 1.42 Å. At a charge of −1, it has 1 Ge at 1.61 Å.", "The level (+1/−1) lies so near the conduction-band bottom that the charge −1 may not be stable. Only its likeliest places were calculated, so a lower one may have been missed. Only the nearest neighbours are listed, so longer bonds may be left out.", "The remaining notes are on the crystal's structure and ground state.", "At its size, the gap in r²SCAN is typically 20 to 40% too narrow, by our tests, and can be under half the real one."]}, "run_times": {"this_property": ["Our DFT code, r²SCAN single point (8 atoms, 4×4×4 k-mesh): 6 s on 4 vCPUs (Intel Xeon 6975P-C).", "Our DFT code, HSE06 single point with band energies (8 atoms, 75 k-points, bands at 3 k-points): 63 s on 16 vCPUs (AMD EPYC).", "Our DFT code, r²SCAN single point with band energies (8 atoms, 5×5×5 k-mesh, bands at 4 k-points): 11 s on 4 vCPUs (AMD EPYC).", "Our DFT code, r²SCAN DFPT Γ-point phonons, permittivity and Born charges with their ground state (8 atoms, 128 k-points, further k-points of its own for the field's response): 97 s on 16 vCPUs (AMD EPYC).", "pydefect, finite-size charge corrections, 10 runs: 2 to 3 s each on 4 vCPUs, summing to 24 s.", "Its runs, timed or not, include those on the perfect crystal, and any on an element, but not those behind its hull of competing phases."]}}